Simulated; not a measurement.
{"formula": "ZrRuP", "space_group": "P-62m", "property": "surface energy and work function", "of": {"face": "(1 1 -2 1)", "terminations": ["RuP, with Zr at 0.42 Å beneath it as cut", "2 P, with 2 Zr at 0.21 Å beneath it as cut"]}, "method": {"name": "r²SCAN on a slab", "program": "dft", "known_error": "In our r²SCAN tests, work functions were 0.2 eV too low on average and up to 0.7 (37 faces of 16 crystals), and five elements' mean surface energies within 21% of measurement; compounds' are untested."}, "notes": ["The surface stress is rough: in our test on one face of a metal, it went from 0.8 to 1.9 N/m with the mesh and the thickness.", "The cut breaks 16.2 Zr–Ru (2.90 to 3.01 Å), 12.6 Zr–P (2.68 to 2.72 Å), 9.0 Ru–P (2.47 to 2.48 Å), 7.2 Zr–Zr (3.35 Å) and 3.6 Ru–Ru (2.73 Å) bonds per nm², for the two new faces together.", "The slab's two sides differ, so its energy and stress are their means, and any pair of numbers is in the order of the terminations.", "The slab is bare and stoichiometric. A learned potential (PET-OMat) chose its cut and starting positions, from which r²SCAN relaxed it, with its middle held. A reconstruction may have been missed, and no other thickness was tried.", "The remaining notes are on the crystal's structure and ground state.", "A real form can lie above another if it is made at high pressure or temperature. DFT can also misrank two forms, as r²SCAN puts rutile above anatase, and hcp Co above bcc."], "caution": "The crystal's structure or ground state is in some doubt; see the notes after the results.", "structure": {"cell": {"a": 6.443, "c": 3.811}, "sites": [["Zr", "3f", 0.4165, 0, 0], ["Ru", "3g", 0.7552, 0, 0.5], ["P", "1a", 0, 0, 0], ["P", "2d", "1/3", "2/3", 0.5]], "relaxed_in": "r²SCAN", "starting_structure": "a calculated one from the Materials Project", "slab": {"atoms": 45, "thickness_A": 12.3, "surface_cell": {"a": 7.49, "b": 7.49, "gamma": 96.4}}}, "values": {"mean_surface_energy_J_per_m2": 1.76, "work_function_eV": [4.12, 3.85], "mean_tensile_surface_stress_averaged_over_directions_N_per_m": 1.3, "outer_atoms_move_out_from_slab_middle_A": [{"Ru": -0.41, "P": -0.01}, {"P": 0.0}]}, "ground_state": {"method": "r²SCAN", "program": "dft", "energy_above_hull_meV_per_atom": 17, "magnetic_order": "none"}, "notes_on_the_results": {"notes": ["The remaining notes are on the crystal's structure and ground state.", "The crystal lies 17 meV per atom above another structure of this formula, one from the Materials Project in space group Pnma."]}, "run_times": {"this_property": ["The learned potential PET-OMat, first guess at the structure, which DFT may not use (9 atoms): 7 s on 4 vCPUs (Intel Xeon).", "The learned potential PET-OMat, screening and relaxations of candidate slabs, 3 runs (at most 112 atoms): from 26 s (1 face) to 6.7 min (11 faces) on 16 vCPUs (AMD EPYC), summing to 8.1 min.", "r²SCAN relaxation in a fixed cell (45 atoms, 25 k-points, cell with vacuum, 7 steps): 6 s on one H100 GPU.", "r²SCAN relaxation in a fixed cell, 2 runs (27 atoms, cell with vacuum): 42 s (60 k-points, 7 steps) and 49 s (36 k-points, 6 steps) on 16 vCPUs.", "r²SCAN single point, 3 runs (cell with vacuum): from 18 s (27 atoms, 81 k-points) to 46 s (27 atoms, 135 k-points) on 16 vCPUs (AMD EPYC), summing to 1.8 min.", "r²SCAN single point, 3 runs (9 atoms): from 22 s (1,458 k-points) to 98 s (1,728 k-points) on 4 vCPUs, summing to 3.1 min.", "Together these used 3.3 vCPU-hours and 6 s of an H100.", "These runs were for 3 cuts of its faces together."]}}